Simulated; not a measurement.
{"step": "HCN* → CN* + H*", "face": "Mo₅Si₃(110)", "about": "Part of a network of reactions for the thermal atomic layer deposition of Mo5Si3 on itself. The slab was cut from the crystal at rev-vdW-DF2's lattice (a = 9.661, c = 4.905 Å), and is 6.8 Å thick, with its lowest 39% of atoms held and Si outermost. In rev-vdW-DF2 it had the lowest surface energy of 18 endings of 3 low-index faces that aren't polar, each in its smallest cell, at chemical potentials midway between those of the film's equilibria with its two neighbouring solids. In rev-vdW-DF2's tests of this slab with Cl, CO and an adatom, a finer k-mesh than the energies' moved an energy of adsorption by up to 0.01 eV (0.7%), a wider cell (where the site was the same) by 0.010 eV (0.5%), and more held layers by 0.11 eV (5.8%), where the percentages are of those energies' mean size.", "method": "Plane-wave PAW DFT in our DFT code. rev-vdW-DF2 made the structures and vibrations, from starts that learned potentials proposed, and r²SCAN+rVV10, optB88-vdW and RPBE are single points on those structures. optB88-vdW is close kin to rev-vdW-DF2, so their agreement shows little, and RPBE has no dispersion, so it binds large fragments too weakly. A star marks what is adsorbed. Each fragment is alone in its cell on a clean face, where a film that grows is crowded and rough. Energies are electronic, with no zero-point energy unless they say so. The slab is Mo30Si24, with its lowest 21 atoms held, in a cell of 1.01 nm² by 22.5 Å, with a dipole correction. Its k-mesh is 2×2 shifted for structures and 3×3 for energies, which are extrapolated from a Gaussian smearing of 0.2 eV. Each energy had a search for lower electronic states. rev-vdW-DF2's also tested for a magnet, and the other methods have spin only where it found one. Wavenumbers are with the slab held still, so by the reduced mass the stretch of a bond to one of its atoms is too low, by up to about half where that atom is much the lighter. Reactants and products are each at their lowest found, and apart, from runs that aren't among those timed here. Free molecules and solids were relaxed in rev-vdW-DF2 too, in cells and meshes of their own, and each method has one cutoff for them and the slab. Atoms count as bonded within 1.22 times the sum of their covalent radii plus 0.1 Å, and hollows of different stacking aren't told apart.", "search": "The learned potential PET-MAD began 18 scans and 40 guesses with the bonds half made, and refined the lowest, which it also tried at 24 other places. Another learned potential climbed from 32 copies of the lowest tops. DFT tried 1 of the lowest paths, and a lower one may exist. Moves between sites and conformers are taken to be faster than the step. One calculator jumped between all these structures, which is the likely cause of any warning on its trajectory's energy.", "known_errors": ["Against 15 barriers of small molecules on Ru, Rh, Ir and NiAl, derived from measurements (three are those of functionals that match molecular beams, one of them RPBE), the mean absolute error was 0.41 eV (46% of the mean size) in rev-vdW-DF2, 0.50 (55%) in r²SCAN+rVV10, 0.35 (39%) in optB88-vdW and 0.16 (18%) in RPBE. On average rev-vdW-DF2 put the 7 from the gas 0.56 eV (77%) too low, the 5 splittings on the surface 0.29 eV (31%) too low and the 3 recombinations 0.28 eV (22%) too high. In rev-vdW-DF2, 29 differences between them of over 0.2 eV (0.87 on average) were 58% off, and 86% had the right sign. So rev-vdW-DF2 missed our pass mark (0.2 eV and 25%, with differences under 50% off and 85% right in sign). RPBE met it. Trends between faces are barely tested. No measured case had a halogen, a precursor or a large ligand, or was on Mo or a silicide.", "A random 162 steps were searched again on PET-MAD alone, about three times as hard and from another seed. In rev-vdW-DF2 its top was over 0.1 eV lower (about 14% of a typical barrier) in 24, and that much higher in 11. Only 10 of the lower ones were converged saddles that lead to the products, and those were at most 0.5 eV lower.", "As a test of the program alone, VASP made r²SCAN+rVV10 single points on the same structures for 1099 steps of smaller fragments without spin. Its barriers differed from our DFT code's by a mean 0.004 eV (0.6% of their mean size), and by at most 0.03."], "outcome": "The top is a saddle that was converged on DFT's forces, with a negative curvature along its mode. DFT relaxations from its two sides gave the structures before and after it. Those could stop at 0.05 eV/Å, so either may be a shelf and no true minimum.", "top_above_the_reactants_eV": {"rev-vdW-DF2": 1.04, "r²SCAN+rVV10": 1.09, "optB88-vdW": 1.02, "RPBE": 0.87, "range": "0.22 eV, 22% of their mean size (0.07 eV without RPBE)"}, "top_above_the_free_molecule_eV": {"rev-vdW-DF2": -0.61, "r²SCAN+rVV10": -0.68, "optB88-vdW": -0.54, "RPBE": 0.01, "range": "0.69 eV, 150% of their mean size (0.14 eV without RPBE)", "signs": "too near zero to tell"}, "reaction_energy_eV": {"rev-vdW-DF2": -0.18, "r²SCAN+rVV10": -0.21, "optB88-vdW": -0.27, "RPBE": -0.36, "range": "0.18 eV, 71% of their mean size (0.09 eV without RPBE)", "signs": "agree"}, "rates": {"about": "By transition-state theory, at kT/h over the highest in free energy of the top and the two sides, with no tunnelling, diffusion or count of equivalent paths. Where two fragments meet, a constant is per site, and is to be multiplied by both coverages. The adsorbate's atoms vibrate harmonically on a rigid slab, with imaginary modes and those under 50 cm⁻¹ raised to that, which understates the entropy of what is loosely bound.", "°C": [200, 300, 400], "forward": {"rev-vdW-DF2_zero_point_change_to_the_top_eV": -0.13, "rev-vdW-DF2_prefactor_over_the_top_at_300_°C_per_s": "2.3e+13", "log10_rate_constant_per_s": {"rev-vdW-DF2": [3.6, 5.3, 6.6], "r²SCAN+rVV10": [3.0, 4.9, 6.2], "optB88-vdW": [3.8, 5.6, 6.8], "RPBE": [5.4, 6.8, 7.9], "range": [2.4, 1.9, 1.7], "range_without_RPBE": [0.8, 0.7, 0.6]}}, "backward": {"rev-vdW-DF2_zero_point_change_to_the_top_eV": -0.04, "rev-vdW-DF2_prefactor_over_the_top_at_300_°C_per_s": "7.8e+12", "log10_rate_constant_per_s": {"rev-vdW-DF2": [0.3, 2.5, 4.1], "r²SCAN+rVV10": [-0.5, 1.9, 3.5], "optB88-vdW": [-0.4, 1.9, 3.6], "RPBE": [0.2, 2.4, 4.0], "range": [0.8, 0.6, 0.6], "range_without_RPBE": [0.8, 0.6, 0.6]}}, "from_the_gas": {"about": "Of an ideal gas that is trapped at every collision, and then either leaves or takes this step, on 15 sites a nm².", "collisions_per_site_and_s_at_10_Pa": [16000.0, 14000.0, 13000.0], "log10_chance_per_collision": {"rev-vdW-DF2": [0.0, 0.0, 0.0], "r²SCAN+rVV10": [0.0, 0.0, 0.0], "optB88-vdW": [0.0, 0.0, 0.0], "RPBE": [-2.8, -2.9, -2.9], "range": [2.8, 2.9, 2.9], "range_without_RPBE": [0.0, 0.0, 0.0]}}}, "in_rev-vdW-DF2": {"apart": {"HCN*": "C to 2 Mo; N to 2 Mo and 1 Si", "CN*": "C to 2 Mo; N to 1 Mo", "H*": "H to 2 Mo"}, "along_the_path": {"before": {"eV_against_the_top_on_the_structures_mesh": -0.02, "parting_C1–H2_Å": 1.21, "bonded": "C to 2 Mo; H to 1 Mo; N to 1 Mo"}, "top": {"eV_against_the_top_on_the_structures_mesh": 0.0, "parting_C1–H2_Å": 1.39, "bonded": "C to 2 Mo; H to 1 Mo; N to 1 Mo"}, "after": {"eV_against_the_top_on_the_structures_mesh": -0.42, "parting_C1–H2_Å": 2.31, "bonded": "C to 2 Mo; H to 1 Mo and 1 Si; N to 1 Mo"}}, "at_the_top": {"bonds_to_the_slab_Å": {"C1–Mo(s)": [2.05, 2.23], "H2–Mo(s)": [1.8], "N3–Mo(s)": [2.38]}, "own_bonds_Å": {"C1–H2": 1.39, "C1–N3": 1.21}, "bader_charge_e": -0.78, "bader_charges_e": {"C1": 0.36, "H2": -0.01, "N3": -1.14}, "work_function_eV": {"clean": 4.92, "with_it": 5.13}, "d_band_centre_of_the_bonded_atoms_when_clean_eV": -0.32, "largest_move_of_a_slab_atom_Å": 0.2, "wavenumbers_cm-1": "512i 106 227 364 414 489 563 1668 1794", "structure_Å": "C1 0.00 0.00 0.75; H2 1.35 0.30 0.85; N3 -0.71 -0.68 1.45; Mo(s) 1.00 0.85 -0.83; Mo(s) -0.98 -1.20 -0.85"}}, "notes": ["No barrier was sought between the gas and its adsorbed state."], "run_times": ["a search for a fragment's poses with the learned potential PET-MAD (57 atoms): 124 s on 16 vCPUs (Intel Xeon).", "a search for a step's saddles with the learned potential PET-MAD (57 atoms): 920 s on 16 vCPUs (AMD EPYC).", "rev-vdW-DF2 search for a saddle and its ends in our DFT code, with the learned potential PET-MAD choosing the steps (57 atoms): 142 s on 16 vCPUs (AMD EPYC).", "rev-vdW-DF2 relaxation of a slab in our DFT code (54 atoms): 20 s on 16 vCPUs (AMD EPYC).", "rev-vdW-DF2 single point on a slab in our DFT code, with a search for lower electronic states, 3 runs (54 to 57 atoms): 14 to 363 s each on 16 vCPUs (AMD EPYC, Intel Xeon).", "r²SCAN+rVV10 single point on a slab in our DFT code, with a search for lower electronic states, 2 runs (54 to 57 atoms): 105 to 155 s each on 16 vCPUs (Intel Xeon).", "optB88-vdW single point on a slab in our DFT code, with a search for lower electronic states, 2 runs (54 to 57 atoms): 19 to 36 s each on 16 vCPUs (AMD EPYC, Intel Xeon).", "RPBE single point on a slab in our DFT code, with a search for lower electronic states, 2 runs (54 to 57 atoms): 16 to 24 s each on 16 vCPUs (AMD EPYC).", "searches for saddles and their ends with a learned potential, and not DFT (57 atoms): 5 s on one shared H100.", "rev-vdW-DF2 force constants of an adsorbate by finite differences in our DFT code (57 atoms): 363 s on 16 vCPUs (Intel Xeon)."]}